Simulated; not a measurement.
{"material": "amorphous Hf₅₁Al₃₆Zr₁₃ oxide", "family": "amorphous high-κ oxides", "design": {"base": "Hf", "second": "Al", "second_percent": 36, "third": "Zr", "third_percent": 13, "fourth": null, "fourth_percent": 0, "nitrogen": 0}, "nominal_atomic_percent": {"Al": 12.77, "Hf": 18.09, "O": 64.54, "Zr": 4.61}, "method": "One cell of this glass, which learned potentials quenched from the melt and DFT then relaxed. One cell's values scatter about the glass's. Springs kept the hot anions from pairing. So fast a quench leaves more disorder than a real glass has, and the composition may really crystallise or unmix. VASP then calculated the cells in r²SCAN+rVV10 at one k-point, without spin. A learned potential proposes how the ions follow a strain or a field, and directions in which it slides are pinned. That can leave one cell's modulus a fifth too high. The moduli are Voigt's averages, an upper bound. Neighbours are counted within 1.32 times the cation's usual distance to its three nearest anions, and their means are over the cations. The mean bond length averages each kind of bond's median. The formation energy is from the elements' crystals and molecules, with no correction. The electrons' responses are plain r²SCAN's. The spectrum is of independent electrons on a finer mesh, with the empty bands raised by HSE06's shift. Tauc's line is fitted where α is 30,000 to 200,000 per cm, and no gap is given where it ends well below the cells' lowest transitions. The index is at 633 nm, from ε∞ in a finite field, with that spectrum's dispersion.", "check_against_measurements": {"summary": "Against measurements on dense films and bulk glasses of oxides and oxynitrides, this method's mean error, and its root-mean-square error in a change, were: density 1% low and 5% (45 cases); Young's modulus 18% low and 21% (29 cases); index 1% high and 3% (34 cases); dielectric constant κ 3% low and 37% (76 cases); Tauc gap 13% low and 23% (31 cases, and 1 with no value). Over amorphous materials of all sorts, they were 1% high and 2% for 50 bond lengths, and 1% high and 13% for 53 coordination numbers. No formation energy or thermal conductivity was compared.", "properties": {"density": {"bar": "met", "least_change_taken_as_resolved": "12%"}, "Young's modulus": {"bar": "missed, with an error in a change of 21% (23% among films), against a bar of 11% and 64% for predicting no change", "least_change_taken_as_resolved": "26%"}, "refractive index": {"bar": "missed, with an error in a change of 4.1% among films, against a bar of 3.5% and 19% for predicting no change", "least_change_taken_as_resolved": "7%"}, "dielectric constant κ": {"bar": "missed, with an error in a change of 37% (45% among films), against a bar of 15% and 90% for predicting no change", "least_change_taken_as_resolved": "57%"}, "Tauc gap": {"bar": "missed, with an error in a change of 23%, against a bar of 9% and 39% for predicting no change", "least_change_taken_as_resolved": "26%"}, "mean bond length": {"bar": "missed, with an error in a change of 2.7% among films, against a bar of 2% and 22% for predicting no change", "least_change_taken_as_resolved": "4%"}, "mean coordination number": {"bar": "missed, with an error in a change of 13% (15% among films), against a bar of 10% and 69% for predicting no change", "least_change_taken_as_resolved": "17%"}}}, "atoms_in_the_cell": {"Al": 12, "Hf": 18, "O": 64, "Zr": 5}, "density_g_per_cm3": 7.02, "youngs_modulus_gpa": 153.589, "mean_coordination": 5.8, "mean_bond_length_angstrom": 2.032, "formation_energy_ev_per_atom": -3.543, "static_dielectric_constant": 15.226, "refractive_index": 1.979, "tauc_gap_ev": 5.552, "bulk_modulus_gpa": 128.455, "shear_modulus_gpa": 59.04, "electronic_dielectric_constant": 3.815, "hse06_gap_between_levels_at_gamma_ev": 5.342, "failures": [], "structure_from_the_learned_potential": {"cubic_cell_side_angstrom": 10.601, "positions_angstrom": {"Al": [[0.697, 9.158, 3.587], [6.56, 0.651, 4.135], [0.118, 2.153, 4.681], [7.398, 5.82, 3.294], [5.186, 2.738, 6.266], [2.348, 4.154, 5.348], [6.842, 2.937, 2.27], [1.849, 6.032, 3.01], [1.27, 5.162, 7.765], [6.751, 8.818, 6.185], [4.532, 9.537, 3.943], [3.64, 3.89, 8.621]], "Hf": [[4.565, 6.273, 5.544], [8.995, 0.887, 1.915], [1.666, 6.298, 10.599], [8.335, 8.481, 1.786], [9.401, 5.31, 9.563], [8.181, 1.369, 7.034], [2.658, 9.156, 0.963], [0.578, 2.162, 9.175], [10.071, 6.088, 4.597], [6.486, 5.583, 0.295], [3.516, 0.892, 9.207], [7.44, 5.227, 6.589], [7.389, 8.064, 9.246], [3.882, 3.515, 0.972], [4.299, 8.218, 8.609], [5.751, 0.008, 1.082], [0.713, 3.42, 1.872], [4.713, 6.98, 2.518]], "O": [[9.869, 0.863, 8.481], [7.645, 1.844, 3.382], [0.8, 5.217, 5.974], [2.289, 4.797, 1.536], [7.074, 0.913, 8.678], [7.775, 4.146, 10.123], [2.022, 9.976, 2.712], [4.147, 7.85, 4.322], [3.689, 10.011, 7.809], [5.534, 4.538, 6.328], [6.129, 9.603, 4.77], [9.163, 8.714, 8.661], [8.694, 7.08, 3.262], [5.121, 3.047, 2.374], [0.962, 9.226, 7.871], [2.931, 7.788, 9.966], [3.506, 10.432, 5.047], [4.901, 1.672, 0.012], [6.621, 7.121, 1.87], [9.261, 7.035, 6.191], [2.689, 7.181, 1.864], [7.302, 10.131, 2.484], [8.269, 5.006, 4.753], [5.088, 4.168, 9.793], [7.412, 4.572, 2.041], [9.551, 2.174, 5.898], [0.392, 6.407, 8.813], [0.648, 9.267, 5.362], [10.207, 2.063, 3.006], [1.355, 0.976, 5.003], [6.424, 1.554, 5.738], [0.017, 3.911, 8.427], [4.27, 9.899, 10.366], [1.938, 1.338, 7.813], [6.901, 9.21, 0.202], [7.518, 3.316, 7.568], [7.265, 1.754, 0.889], [3.795, 2.781, 5.154], [3.004, 5.483, 4.314], [1.794, 0.102, 10.238], [9.262, 10.026, 0.525], [2.576, 5.235, 9.214], [0.288, 5.034, 3.089], [2.474, 2.253, 1.915], [4.986, 0.609, 3.144], [3.728, 7.126, 7.119], [7.944, 6.137, 8.3], [0.841, 7.377, 3.695], [8.396, 6.858, 0.126], [10.374, 2.154, 0.481], [6.476, 7.036, 6.057], [9.745, 9.708, 2.935], [2.77, 4.261, 7.07], [6.181, 8.883, 7.853], [2.663, 2.778, 9.781], [4.724, 5.423, 1.264], [4.58, 9.038, 2.093], [5.723, 5.827, 3.862], [1.494, 3.188, 4.159], [0.06, 4.956, 0.47], [5.674, 6.985, 9.648], [0.747, 8.247, 0.473], [8.235, 9.895, 6.3], [4.662, 2.419, 7.975]], "Zr": [[9.885, 8.772, 6.747], [6.566, 2.594, 9.451], [2.968, 1.496, 3.807], [0.056, 9.614, 9.728], [2.077, 10.366, 6.512]]}}, "structure_relaxed_by_dft": {"cubic_cell_side_angstrom": 10.587, "positions_angstrom": {"Al": [[0.693, 9.137, 3.577], [6.558, 0.643, 4.124], [0.122, 2.162, 4.676], [7.375, 5.818, 3.289], [5.185, 2.737, 6.258], [2.344, 4.142, 5.339], [6.841, 2.935, 2.275], [1.834, 6.017, 3.013], [1.279, 5.167, 7.76], [6.739, 8.807, 6.167], [4.52, 9.516, 3.926], [3.641, 3.896, 8.608]], "Hf": [[4.55, 6.258, 5.55], [8.994, 0.881, 1.902], [1.67, 6.293, 0.012], [8.32, 8.463, 1.777], [9.395, 5.309, 9.559], [8.178, 1.364, 7.029], [2.662, 9.159, 0.956], [0.586, 2.151, 9.162], [10.045, 6.065, 4.589], [6.475, 5.578, 0.293], [3.519, 0.896, 9.183], [7.441, 5.226, 6.581], [7.383, 8.061, 9.232], [3.874, 3.509, 0.966], [4.295, 8.216, 8.609], [5.749, 0.012, 1.084], [0.707, 3.408, 1.874], [4.695, 6.959, 2.52]], "O": [[9.853, 0.871, 8.447], [7.643, 1.842, 3.381], [0.796, 5.194, 5.967], [2.28, 4.785, 1.545], [7.074, 0.907, 8.671], [7.775, 4.142, 10.106], [2.022, 9.956, 2.714], [4.14, 7.834, 4.324], [3.692, 10.005, 7.795], [5.536, 4.533, 6.326], [6.117, 9.587, 4.754], [9.158, 8.696, 8.645], [8.675, 7.071, 3.261], [5.121, 3.047, 2.359], [0.967, 9.217, 7.861], [2.923, 7.789, 9.964], [3.502, 10.414, 5.028], [4.889, 1.676, 0.013], [6.605, 7.106, 1.878], [9.237, 7.005, 6.194], [2.671, 7.168, 1.866], [7.295, 10.122, 2.482], [8.245, 4.991, 4.733], [5.09, 4.168, 9.774], [7.401, 4.572, 2.031], [9.543, 2.189, 5.894], [0.393, 6.414, 8.807], [0.654, 9.25, 5.35], [10.198, 2.05, 3.006], [1.356, 0.988, 5.013], [6.415, 1.549, 5.728], [0.034, 3.914, 8.43], [4.27, 9.892, 10.346], [1.94, 1.343, 7.8], [6.884, 9.189, 0.211], [7.521, 3.314, 7.562], [7.25, 1.755, 0.891], [3.792, 2.78, 5.151], [2.998, 5.476, 4.309], [1.789, 0.107, 10.223], [9.236, 10.007, 0.508], [2.579, 5.233, 9.211], [0.275, 5.015, 3.089], [2.472, 2.241, 1.903], [4.98, 0.609, 3.13], [3.71, 7.123, 7.124], [7.92, 6.137, 8.302], [0.824, 7.359, 3.691], [8.382, 6.857, 0.132], [10.354, 2.141, 0.479], [6.46, 7.026, 6.042], [9.738, 9.695, 2.915], [2.781, 4.271, 7.056], [6.175, 8.872, 7.838], [2.659, 2.781, 9.763], [4.701, 5.42, 1.246], [4.57, 9.024, 2.084], [5.704, 5.805, 3.86], [1.505, 3.181, 4.13], [0.051, 4.959, 0.486], [5.663, 6.992, 9.645], [0.74, 8.234, 0.486], [8.224, 9.879, 6.287], [4.661, 2.419, 7.966]], "Zr": [[9.878, 8.75, 6.737], [6.562, 2.589, 9.445], [2.973, 1.497, 3.796], [0.058, 9.587, 9.719], [2.08, 10.352, 6.498]]}}, "run_times": ["melt and quench on the learned potential PET-MAD-S 1.6 (with VASP's single points, to correct its pressure), 6 runs (99 to 101 atoms): 4,683 to 7,571 s each on 4 vCPUs (AMD EPYC).", "r²SCAN+rVV10 relaxation in VASP, 6 runs (99 to 101 atoms): 208 to 364 s each on 16 vCPUs (AMD EPYC, Intel Xeon).", "r²SCAN response to a field in VASP, 4 runs (99 to 101 atoms): 1,119 to 1,596 s each on 16 vCPUs (AMD EPYC).", "r²SCAN+rVV10 force constants in VASP, 4 runs (99 to 101 atoms): 543 to 737 s each on 16 vCPUs (AMD EPYC).", "r²SCAN+rVV10 elastic constants in VASP, 6 runs (99 to 101 atoms): 665 to 1,148 s each on 16 vCPUs (AMD EPYC, Intel Xeon).", "HSE06 levels in VASP, 4 runs (99 to 101 atoms): 170 to 368 s each on 16 vCPUs (AMD EPYC, Intel Xeon).", "r²SCAN optical spectrum in VASP, 4 runs (99 to 101 atoms): 454 to 748 s each on 16 vCPUs (AMD EPYC)."]}